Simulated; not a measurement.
{"formula": "YAgBi2S5", "space_group": "Cmc2_1", "property": "band gap", "method": {"name": "HSE06, without phonons or spin–orbit coupling, but for the values that name the coupling", "program": "dft", "known_error": "In our tests on 56 compounds of Tl, Pb or Bi, HSE06 without spin–orbit coupling missed the measured gap by 0.5 eV on average, and was usually too wide."}, "notes": ["The change that spin–orbit coupling makes to the gap is from HSE06 made self-consistent with it.", "In our tests on 16 gaps under 4 eV, HSE06 with the coupling was 0.2 eV narrower than measured on average, and it can be 1 eV narrower in an ionic crystal.", "The remaining notes are on the crystal's structure and ground state.", "The ground state's two gaps alone don't show whether spin–orbit coupling has inverted the bands."], "caution": "The crystal's structure or ground state is in some doubt; see the notes after the results.", "structure": {"cell": {"a": 4.001, "b": 17.246, "c": 12.739}, "sites": [["Ag", "4a", 0, 0.0488, 0], ["Y", "4a", 0, 0.2949, 0.4636], ["Bi", "4a", 0, 0.3635, 0.7813], ["Bi", "4a", 0, 0.3932, 0.1983], ["S", "4a", 0, -0.0064, 0.1751], ["S", "4a", 0, 0.1368, 0.4231], ["S", "4a", 0, 0.1953, 0.1046], ["S", "4a", 0, 0.2141, 0.8092], ["S", "4a", 0, 0.4433, 0.3885]], "relaxed_in": "r²SCAN+rVV10", "starting_structure": "a calculated one from the Alexandria database"}, "values": {"band_gap_eV": 1.5, "gap_type": "direct", "valence_top_at": "Γ", "conduction_bottom_at": "Γ", "least_direct_gap_eV": 1.5, "band_gap_with_spin_orbit_eV": 1.17, "least_direct_gap_with_spin_orbit_eV": 1.17}, "ground_state": {"method": "r²SCAN+rVV10", "program": "dft", "energy_above_hull_meV_per_atom": 62, "band_gap_eV": 0.97, "band_gap_with_spin_orbit_eV": 0.66, "magnetic_order": "none"}, "notes_on_the_results": {"notes": ["The remaining notes are on the crystal's structure and ground state.", "The crystal's relaxation moved far from the starting structure."]}, "run_times": {"this_property": ["HSE06 single point with band energies (18 atoms, 60 k-points, bands at 2 k-points): 46 s on 32 vCPUs (AMD EPYC).", "HSE06 single point with band energies, 2 runs (18 atoms, bands at 2 k-points): 17 s (10 k-points) and 29 s (24 k-points) on 16 vCPUs (AMD EPYC).", "HSE06+SOC single point with band energies (18 atoms, 24 k-points, bands at 1 k-point): 2.1 min on 32 vCPUs (AMD EPYC).", "Together these used 1.8 vCPU-hours."]}}